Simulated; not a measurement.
{"formula": "CuInO2", "space_group": "P6_3/mmc", "property": "point defect", "of": {"defect": "In on Cu's site"}, "method": {"name": "DD-RSH-CAM supercell at one k-point, with the atoms held where r²SCAN left them after a search in PBEsol, and corrected for its size", "program": "VASP 6.6.1, with our DFT code for the band gap and the permittivities, and pydefect 0.10.1 for the correction"}, "notes": ["Charges from +2 to 0 were calculated, in a supercell of 72 atoms whose images lie 9.9 Å apart. There, at one mean-value k-point, away from Γ, VASP relaxed seven defect structures with PBEsol, and then, with r²SCAN, the best at each charge that the defect held. A relaxation stops, often at its first step in the second functional, once it is predicted to gain under 4 meV more in the first or 8 meV in the second, and that gain is counted. One that runs out of steps may have up to 50 meV left. The size correction (after Kumagai and Oba) uses a static permittivity of 6.7 to 9.0 by axis.", "Only the nearest neighbours are listed, so longer bonds may be left out.", "The remaining notes are on the crystal's structure and ground state.", "r²SCAN binds monovalent Cu in oxides too weakly against divalent Cu and the metal, by about 0.1 eV for each Cu atom in our test against measurement. So it makes Cu₂O unstable against CuO and Cu, though the real one is stable.", "r²SCAN puts Cu's and Ag's filled d levels too high, so such a compound's gap is typically 0.8 to 1.5 eV too narrow, and can close."], "caution": "Some of these results are doubtful; see the notes after them.", "structure": {"cell": {"a": 3.307, "c": 11.545}, "sites": [["Cu", "2c", "1/3", "2/3", 0.25], ["In", "2a", 0, 0, 0], ["O", "4f", "1/3", "2/3", 0.0916]], "relaxed_in": "r²SCAN", "starting_structure": "a calculated one from the Open Quantum Materials Database"}, "values": {"host_band_gap_eV": 2.5, "stable_charges": [2, 1, 0], "further_charges_may_be_stable": true, "transition_levels": [{"charges": "+2/+1", "above_valence_band_eV": 0.26, "below_conduction_band_eV": 2.25}, {"charges": "+1/0", "above_valence_band_eV": 2.35, "below_conduction_band_eV": 0.15}]}, "ground_state": {"method": "r²SCAN", "program": "our DFT code", "energy_above_hull_meV_per_atom": 21, "magnetic_order": "none"}, "notes_on_the_results": {"notes": ["VASP then ran DD-RSH-CAM on three of the defect's structures and on the perfect cell, with the atoms held. Those are the states that were stable in r²SCAN or might become so, and the hybrid hasn't tested any other charge. The valence-band top is the perfect cell's highest level, moved by r²SCAN's step from its k-point to the true top, and the gap of 2.5 eV is DD-RSH-CAM's by our DFT code. DD-RSH-CAM's share of exact exchange falls from 100% at short range to 20% at long range, which is the inverse of the crystal's electronic permittivity, and is half way between at 0.4 Å. In our tests DD-RSH-CAM gives Cu₂O its measured gap, but makes those of CuCl, CuBr and CuI 0.5 to 0.8 eV too wide.", "As the Fermi level rises through the gap, the defect's charge goes from +2 to +1, then 0. (+2/+1) lies 0.26 eV above the valence-band top and 2.25 eV below the conduction-band bottom. (+1/0) lies 2.35 eV above the valence-band top and 0.15 eV below the conduction-band bottom. No negative state was found to be stable in the gap.", "Counting from the valence-band top, the study from r²SCAN's energies, in HSE06's gap of 1.7 eV, has (+2/+1) at 0.56 eV; (+1/0) at 1.19 eV. That puts (+2/+1) 1.12 eV and (+1/0) 0.49 eV below HSE06's conduction-band bottom.", "At a charge of +2, it has 2 O at 2.04 Å, where Cu had 2 O at 1.83 Å, and lies 1.0 Å off the site. At a charge of +1, with one unpaired electron and 73% of the atoms' spin on six Cu, it has 2 O at 2.10 Å, where Cu had 2 O at 1.83 Å, and lies 1.0 Å off the site. At a charge of 0, it has 2 O at 2.15 Å, where Cu had 2 O at 1.83 Å, and lies 1.0 Å off the site.", "No run was made at a negative charge, since the search stops where PBEsol shows no level of the defect's own for more electrons, so such a state isn't ruled out. That near the valence-band top, and at so high a charge, (+2/+1) may not lie in the gap at all, given the error of the correction for the cell's size."], "on_the_method": {"known_error": "This sort of defect wasn't checked systematically, but donors' levels deeper than 0.1 eV were 0.4 eV from measured ones on average, and anion vacancies' 0.2 eV."}}, "run_times": {"this_property": ["Our DFT code, r²SCAN DFPT permittivity and Born charges with their ground state (8 atoms, 300 k-points, further k-points of its own for the field's response): 20 s on 16 vCPUs (AMD EPYC).", "Our DFT code, RPA@r²SCAN dielectric matrix at one q-point with its ground state (8 atoms, 9 k-points, 982 empty bands, 150 eV screening cutoff): 11 s on 16 vCPUs (AMD EPYC).", "Our DFT code, DD-RSH-CAM single point (8 atoms, 192 k-points): 27 s on 16 vCPUs (AMD EPYC).", "Our DFT code, DD-RSH-CAM's screened stand-in single point with band energies (8 atoms, 192 k-points, bands at 2 k-points): 37 s on 16 vCPUs (AMD EPYC).", "Our DFT code, r²SCAN single point (8 atoms, 98 k-points): 5 s on 4 vCPUs (AMD EPYC).", "Our DFT code, HSE06 single point with band energies (8 atoms, 192 k-points, bands at 2 k-points): 37 s on 16 vCPUs (AMD EPYC).", "Our DFT code, r²SCAN single point with band energies (8 atoms, 243 k-points, bands at 4 k-points): 5 s on 4 vCPUs (AMD EPYC).", "Our DFT code, r²SCAN DFPT Γ-point phonons, permittivity and Born charges with their ground state (8 atoms, 300 k-points, further k-points of its own for the field's response): 36 s on 16 vCPUs (AMD EPYC).", "pydefect, finite-size charge corrections, 8 runs: 2 to 3 s each on 4 vCPUs, summing to 19 s.", "Its runs, timed or not, include those on the perfect crystal, and the semilocal search for the defect's structures."]}}